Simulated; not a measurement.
{"title": "Diffusion of Sn through ZrC, by C vacancies", "series": ["Guests in ZrC, on the C site", "Sn in conducting carbides, on a non-metal's site"], "method": "Plane-wave PAW DFT in our DFT code, in a neutral periodic cell of the ideal crystal, of fixed size, at 0 K, with no zero-point energy or spin–orbit coupling. The learned potential PET-OMat-S 1.0 proposed starting structures, and gives none of the values. r²SCAN relaxed them with quicker settings: a 2×2×2 k-mesh, a smearing of 0.2 eV, coarser grids, larger cores for a host's late metals, and plane waves that fade out around 390 eV. r²SCAN's energies are single points at those structures, on a 5×5×5 mesh (interpolated from a coarser one) with that cutoff at 390 eV and a search for lower electronic and magnetic states, and are extrapolated from a smearing of 0.1 eV to none. PBEsol, RPBE and optB86b-vdW gave single points on the coarse mesh, with spin only where r²SCAN has moments and with those structures stretched to each one's own lattice, and take r²SCAN's correction for the mesh.", "search": "The potential found 7 forms and tried 48 paths between them. r²SCAN then made 8 relaxations, screened the saddles that could matter by single points, and made 3 climbing-image elastic bands, from bent starts. No saddle's vibrations were calculated. The search allows one vacancy, within 6.0 Å of the guest, and at most one host atom on a wrong site, so it leaves out clusters of vacancies. This is diffusion through the perfect lattice, while in a real film grain boundaries are often much faster.", "definitions": "The migration barrier is the highest saddle of the lowest path found on which the guest can travel without end, over the defect's lowest form. The pair has to travel as a whole, so the vacancy must also get round the guest, or leave it and come back. A binding energy is positive where the two attract. The activation energies are the highest saddle over the lone guest on its site, with and without the cost of making the vacancy, and hold at low temperature while few guests are paired. But where a vacancy costs less than the binding energy, most guests on these sites are paired in equilibrium, so the one with equilibrium vacancies counts from the pair, and equals the migration barrier. Clusters aren't allowed for. A guest that prefers another sort of site has to pay that difference too. A removed host atom goes to a reservoir at either of two limits. Each is where the host meets that pure element (hexagonal close-packed Zr; diamond) or, if that comes first, where the other element's vacancies cost nothing. Each method has its own limits, which are named as in r²SCAN. These are outer bounds, which ignore antisites, the host's other compounds and any that the guest would form. A relaxation volume is by how much the defect would swell a free crystal, and directions are on the conventional cell's three axes.", "known_errors": "Against measurements, the main method's activation energies with equilibrium vacancies, taken at a pure element's chemical potential or midway between the two and not at these records' narrower limits, were 51% off on average (2.25 eV, and at worst 101% too high, for Mo in MoSi₂) for 10 cases in TiC, ZrC, NbC, NiAl, MoSi₂, TiSi₂, CoSi₂ and TiN, and 9 were too high. That misses our mark for the values. The other functionals erred alike. The cell's size and the search's limits explain a part. The rest, which wasn't tested, is probably that real samples are off stoichiometry, and diffuse by clusters of defects or along boundaries. So diffusion in a real film may be many decades faster. The barrier wasn't checked apart from the other terms. In tests, a final mesh 1.6 times as dense moved 9 barriers by 0.01 eV on average (0.4% of their size, and 0.03 eV at most), and 21 vacancies' formation energies by 0.03 eV on average (1.4% of their size, and 0.13 eV at most). Cells of twice the size moved 14 barriers by 0.09 eV on average (3.0% of their size, and 0.39 eV at most), and 12 vacancies' formation energies by 0.07 eV on average (2.3% of their size, and 0.29 eV at most). VASP in our DFT code's place moved 7 barriers by 0.01 eV on average (0.3% of their size, and 0.02 eV at most), and 4 vacancies' formation energies by 0.01 eV on average (0.3% of their size, and 0.02 eV at most). The search can miss a lower path or form. Of 53 routes that a test searched again, twice as hard and with other potentials, 4 ended with a saddle or a resting form over 0.1 eV lower, and 2 with one that much higher, by up to 23% of the barrier. Binding energies are less sure in proportion. The denser mesh moved 7 of them by 0.03 eV on average (9% of their size, and 0.06 eV at most), and the larger cells moved 10 by 0.04 eV (10%, and 0.14 eV at most).", "host": {"name": "ZrC", "structure": "rock salt", "space_group": "Fm-3m (225)", "r²SCAN lattice constants, Å": [4.712, 4.712, 4.712], "r²SCAN bulk modulus, GPa": 230, "supercell": "128 sites, at least 13.33 Å from their images", "formation energy, eV per atom": {"r²SCAN": -1.06, "PBEsol": -0.93, "RPBE": -0.92, "optB86b-vdW": -0.99}, "r²SCAN mean Bader charges, e": {"Zr": 2.0, "C": -2.0}, "r²SCAN chemical potentials, in eV from the pure elements'": {"Zr-rich (where C vacancies cost nothing)": {"Zr": -0.98, "C": -1.14}, "C-rich": {"Zr": -2.13, "C": 0.0}}}, "values": {"migration barrier, eV": {"r²SCAN": 3.19, "PBEsol": 3.07, "RPBE": 2.89, "optB86b-vdW": 3.17}, "vacancy's formation energy, eV": {"against pure C": {"r²SCAN": 1.14, "PBEsol": 0.97, "RPBE": 0.88, "optB86b-vdW": 1.19}, "Zr-rich (where C vacancies cost nothing)": {"r²SCAN": 0.0, "PBEsol": 0.0, "RPBE": 0.0, "optB86b-vdW": 0.0}, "C-rich": {"r²SCAN": 1.14, "PBEsol": 0.97, "RPBE": 0.88, "optB86b-vdW": 1.19}}, "activation energy with equilibrium vacancies, eV": {"Zr-rich (where C vacancies cost nothing)": {"r²SCAN": 3.19, "PBEsol": 3.07, "RPBE": 2.89, "optB86b-vdW": 3.17}, "C-rich": {"r²SCAN": 4.15, "PBEsol": 3.85, "RPBE": 3.59, "optB86b-vdW": 4.18}}, "binding energy of the lowest pair, eV": {"r²SCAN": 0.18, "PBEsol": 0.19, "RPBE": 0.17, "optB86b-vdW": 0.18}, "activation energy at a fixed concentration of vacancies, eV": {"r²SCAN": 3.0, "PBEsol": 2.88, "RPBE": 2.71, "optB86b-vdW": 2.99}, "r²SCAN binding energy of a pair 5.77 Å apart, partly with the quicker settings, eV": 0.08, "the path's highest hop that moves the guest": {"in which": "the guest moves 3.14 Å", "its top over the lowest pair, eV": {"r²SCAN": 2.32, "PBEsol": 2.46, "RPBE": 2.23, "optB86b-vdW": 2.51}}, "directions": "That barrier is for travel in all three dimensions.", "agreement": "r²SCAN, PBEsol, RPBE and optB86b-vdW put the migration barrier from 2.89 to 3.19 eV, a spread of 9% of r²SCAN's value."}, "rates": {"about": "Each is log₁₀ of a rate in s⁻¹, as ν exp(−E/kT) with that functional's energy. ν is 17 THz, the frequency in a sine-shaped well of the limiting hop's r²SCAN height, length and mass. That leaves out the entropy and the number of equivalent hops, which can add two or more decades, and an error of 0.1 eV is 0.75 decades at 400 °C.", "one pair's passages over the highest saddle": {"100 °C": {"r²SCAN": -29.9, "PBEsol": -28.2, "RPBE": -25.8, "optB86b-vdW": -29.6}, "400 °C": {"r²SCAN": -10.7, "PBEsol": -9.7, "RPBE": -8.4, "optB86b-vdW": -10.5}, "800 °C": {"r²SCAN": -1.8, "PBEsol": -1.2, "RPBE": -0.3, "optB86b-vdW": -1.7}}}, "the lowest form, in r²SCAN": {"form": "The guest is on a site of C, 0.1 Å from its centre. Empty site: C (3.2 Å from the guest).", "guest's nearest atoms' distances, Å": {"Zr": [2.59, 2.59, 2.61, 2.61, 2.65, 2.65], "C": [3.31, 3.31, 3.32, 3.32, 3.36, 3.36]}, "guest's moment, μB": 0.0, "relaxation volume, Å³": 21.3, "atoms around the guest (x y z from it, Å)": "Zr 0.00 -0.21 2.58; Zr 0.00 2.58 -0.21; Zr -2.60 -0.07 -0.07; Zr 2.60 -0.07 -0.07; Zr 0.00 -2.65 -0.07; Zr 0.00 -0.07 -2.65; C -2.37 -0.07 2.32; C -2.37 2.32 -0.07; C 2.37 -0.07 2.32; C 2.37 2.32 -0.07; C 0.00 -2.42 2.33; C 0.00 2.33 -2.42; C 2.38 -2.44 -0.07; C 2.38 -0.07 -2.44; C -2.38 -2.44 -0.07; C -2.38 -0.07 -2.44; C 0.00 -2.44 -2.44"}, "the highest saddle, in r²SCAN": {"on a hop in which": "an atom of C moves 2.17 Å", "that atom's nearest atoms' distances, Å": {"C": [2.16], "Zr": [2.16, 2.21, 2.28, 2.72], "Sn": [2.16]}, "guest's nearest atoms' distances, Å": {"C": [2.16], "Zr": [2.61, 2.61, 2.62, 2.63, 2.63, 2.64]}, "guest's Bader charge, e": -0.48, "guest's Bader volume, Å³": 20.0, "guest's moment, μB": 0.0, "relaxation volume, Å³": 27.3, "atoms around the guest (x y z from it, Å)": "C -1.44 1.34 0.90; Zr 0.20 2.60 -0.06; Zr 0.06 -0.05 -2.61; Zr 0.05 -0.14 2.62; Zr -2.62 -0.27 -0.06; Zr 2.63 -0.03 0.02; Zr 0.04 -2.64 0.00; C -2.30 -0.01 2.35; C 0.05 2.34 -2.31; C -2.33 -0.04 -2.36; C 2.43 2.35 0.02; C 0.05 -2.38 2.40; C 2.42 -0.04 -2.36; C 0.05 -2.42 -2.37; C 2.41 -0.03 2.39; C -2.34 -2.47 0.00; C 2.41 -2.41 0.01"}, "path": {"about": "Energies here are r²SCAN's with the quicker settings, over form A, which is the lowest with the final ones. These hops can be repeated without end, and each round advances the guest by 1.67 Å along [1 -1 0] on average.", "forms": {"A": {"energy, eV": 0.0, "form": "The guest is on a site of C, 0.1 Å from its centre. Empty site: C (3.2 Å from the guest)."}, "B": {"energy, eV": 2.41, "form": "The guest is on a site of C, 0.03 Å from its centre. Empty or shared sites: C (3.3 Å from the guest), C (3.3 Å from the guest). An atom of C (2.2 Å from the guest) lies off the sites, 1.48 Å from an atom of C."}}, "hops": [{"from": "A", "to": "B", "in which": "an atom of C moves 2.17 Å", "top, eV": 3.21}, {"from": "B", "to": "A", "in which": "an atom of C moves 2.17 Å", "top, eV": 3.21}, {"from": "A", "to": "A", "in which": "the guest moves 3.14 Å", "top, eV": 2.35}]}, "run_times": ["r²SCAN relaxation of the perfect supercell, in our DFT code (128 atoms): 56 s on 16 vCPUs (AMD EPYC).", "r²SCAN single points at the full cutoff, on the fine mesh with a search for lower electronic states, and on the coarse mesh, in our DFT code, 2 runs (127 to 128 atoms): 650 to 667 s each on 16 vCPUs (AMD EPYC).", "single points in PBEsol, RPBE, optB86b-vdW, in our DFT code, 2 runs (127 to 128 atoms): 83 to 88 s each on 8 vCPUs (AMD EPYC).", "relaxations of a reference crystal or molecule in each functional, in our DFT code, 8 runs (2 to 8 atoms): 4 to 49 s each on 8 vCPUs (AMD EPYC).", "a search for forms and paths with the learned potential PET-OMat-S 1.0, which only proposes structures (127 atoms): 747 s on 8 vCPUs (AMD EPYC).", "a stretch of the search for the lowest path, which is many r²SCAN relaxations and elastic bands, in our DFT code (127 atoms): 112 s on one H100.", "r²SCAN single points at the full cutoff, on the fine mesh with a search for lower electronic states, and on the coarse mesh, in our DFT code, 4 runs (127 to 128 atoms): 26 to 39 s each on one H100.", "single points in PBEsol, RPBE, optB86b-vdW, in our DFT code, 2 runs (127 to 128 atoms): 10 to 17 s each on one H100.", "a search for single sites' forms with the learned potential PET-OMat-S 1.0, which only proposes structures, 2 runs (127 to 128 atoms): 101 to 507 s each on 4 vCPUs (AMD EPYC).", "r²SCAN relaxations of one site, in our DFT code, 2 runs (127 to 128 atoms): 49 to 85 s each on 8 vCPUs (AMD EPYC, AMD EPYC 9755)."]}